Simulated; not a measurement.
{"formula": "YbCdTiSbO7", "space_group": "Imma", "property": "relaxed structure and formation energy", "method": {"name": "r²SCAN", "program": "dft", "known_error": "On oxides and halides in our tests, it missed measured formation enthalpies by 0.07 eV per atom and volumes by 1% on average. Its competing phases and elements may have used any of our builds. Put on one zero, their energies agreed within 0.13 meV per atom in nine of ten, but about one magnetic run in fifty ended in another state."}, "notes": ["A learned potential took the relaxation's first steps, and DFT finished it. No distortion of lower symmetry was looked for, except any that an order of spins or orbitals brings, so the crystal may be unstable against one.", "The values with spin–orbit coupling rest on a further run, with no atom moved and the spins started along c. All the others leave it out.", "The hull is built from a list of measured and predicted phases of these elements, in the same method. Most of those were relaxed by a learned potential and then loosely by DFT, which in a few left the potential's cell as it was.", "In our tests the cohesive energies of 22 transition metals missed by 0.4 eV per atom on average, and a compound carries its elements' errors in proportion.", "A label such as O1 counts that element's sites, in the structure's order.", "Our list of phases has no other structure of this formula, so none was compared.", "r²SCAN binds trivalent Yb too weakly, by about 0.6 eV for each Yb atom beyond its usual error, and divalent YbCl₂ by 0.4, in our tests against measurement. It also puts Yb's filled 4f levels too high, which narrows the gap of a compound of divalent Yb or closes it.", "Beside the open 4f shell of trivalent Ce, Eu or Yb, the gap in r²SCAN usually opens at the 4f levels, and was 4 to 8 times too narrow in our tests on five oxides.", "With spin–orbit coupling a gap in r²SCAN is usually too narrow, so it needn't be nearer the real one than the gap without.", "r²SCAN can choose the wrong magnetic order, or give one to a crystal that really has none."], "caution": "Some of these results are doubtful; see the notes after them.", "structure": {"cell": {"a": 7.089, "b": 7.317, "c": 10.157}, "sites": [["Yb", "4a", 0, 0, 0], ["Cd", "4c", 0.25, 0.25, 0.25], ["Ti", "4d", 0.25, 0.25, 0.75], ["Sb", "4b", 0, 0, 0.5], ["O", "4e", 0, 0.25, 0.1187], ["O", "4e", 0, 0.25, 0.4206], ["O", "4e", 0, 0.25, 0.8236], ["O", "16j", 0.2065, 0.0549, 0.6216]], "relaxed_in": "r²SCAN", "before_relaxation": {"source": "a calculated one from the Alexandria database", "space_group": "Imma", "cell": {"a": 7.198, "b": 7.433, "c": 10.303}, "sites": [["Yb", "4a", 0, 0, 0], ["Cd", "4c", 0.25, 0.25, 0.25], ["Ti", "4d", 0.25, 0.25, 0.75], ["Sb", "4b", 0, 0, 0.5], ["O", "4e", 0, 0.25, 0.1209], ["O", "4e", 0, 0.25, 0.4193], ["O", "4e", 0, 0.25, 0.8205], ["O", "16j", 0.2053, 0.0561, 0.6221]]}}, "values": {"formation_energy_eV_per_atom": -2.51, "energy_above_hull_meV_per_atom": 0, "cohesive_energy_eV_per_atom": 5.26, "band_gap_eV": 0.75, "gap_is_direct": false, "least_direct_gap_eV": 0.8, "density_g_per_cm3": 7.15, "volume_Å3_per_atom": 11.97, "magnetic_order": "ferromagnetic", "kind_of_order_is_decided_in_this_method": false, "net_moment_μB_per_formula_unit": 1.0, "formation_energy_with_spin_orbit_eV_per_atom": -2.515, "band_gap_with_spin_orbit_eV": 0.65, "dimensions_of_bonding": 3, "is_polar": false, "nearest_neighbours_Å": {"Ti–O": 1.92, "Sb–O": 1.96, "Yb–O": 2.19, "Cd–O": 2.22}, "neighbours": {"Yb": "8 O (2 at 2.19, 4 at 2.45 and 2 at 2.56 Å)", "Cd": "8 O (2 at 2.22, 2 at 2.48 and 4 at 2.60 Å)", "Ti": "6 O (2 at 1.92 and 4 at 1.96 Å) [TiO₆ octahedron, angles 83 to 97°]", "Sb": "6 O (4 at 1.96 and 2 at 2.00 Å) [SbO₆ octahedron, angles 83 to 97°]", "O1": "2 Yb at 2.19 Å and 2 Cd at 2.22 Å", "O2": "2 Sb at 2.00 Å (132° apart) and 2 Cd at 2.48 Å", "O3": "2 Ti at 1.92 Å (134° apart) and 2 Yb at 2.56 Å", "O4": "1 Sb at 1.96 Å, 1 Ti at 1.96 Å (Sb–O–Ti 133°), 1 Yb at 2.45 Å and 1 Cd at 2.60 Å"}, "shortest_distances_of_other_pairs_Å": {"Yb–Sb": 3.54, "Cd–Cd": 3.54, "Ti–Ti": 3.54, "Yb–Cd": 3.6, "Yb–Ti": 3.6, "Cd–Sb": 3.6, "Ti–Sb": 3.6, "Yb–Yb": 3.66, "Cd–Ti": 3.66, "Sb–Sb": 3.66}, "lowest_mixture_of_other_formulas": [{"formula": "Cd2Sb2O7", "space_group": "Fd-3m", "share_of_atoms": 0.5, "formation_energy_eV_per_atom": -1.547, "structure_is_from": "the Materials Project"}, {"formula": "Yb2Ti2O7", "space_group": "Fd-3m", "share_of_atoms": 0.5, "formation_energy_eV_per_atom": -3.444, "structure_is_from": "the Materials Project"}], "energy_above_that_mixture_meV_per_atom": -14}, "notes_on_the_results": {"notes": ["Another state ties with parallel spins, which are shown by convention.", "The lowest orders that were compared lie within 1 meV per magnetic atom of each other, so in this method the crystal would order only below about 10 K, if at all, unless other pairs of spins couple more strongly.", "Through its 8 O, Yb shares edges with 2 Yb, 4 Cd, 4 Ti and 2 Sb. Through its 8 O, Cd shares edges with 4 Yb, 2 Cd, 2 Ti and 4 Sb. Through its 6 O, Ti shares edges with 4 Yb and 2 Cd, and corners with 2 Ti (Ti–O–Ti 134°) and 4 Sb. Through its 6 O, Sb shares edges with 2 Yb and 4 Cd, and corners with 4 Ti and 2 Sb (Sb–O–Sb 132°).", "The formation energy is relative to fcc Yb, hcp Cd, ω-Ti (lower in r²SCAN than its usual form), rhombohedral Sb and O₂ molecules.", "The magnetic order is undecided, since the lowest states are too close to rank with confidence.", "The band gap is indirect, from a point near k = (0.65, 0, 0) to Γ. Both edges of the gap belong to the minority spin. The least direct gap within one spin lies at the zone-boundary point k = (0, 0, 1). Here k is in the reciprocal axes of the conventional cell."]}, "run_times": {"relaxation_and_ground_state": ["The learned potential PET-MAD, first guess at the structure, which DFT may not use (22 atoms): 14 s on 4 vCPUs (Intel Xeon).", "r²SCAN single point, 5 runs (22 atoms): from 21 s (48 k-points, light settings) to 45 s (4×4×4 k-mesh, spin-polarised, light settings) on 4 vCPUs (Intel Xeon), summing to 3.0 min.", "r²SCAN single point, 12 runs (spin-polarised): from 7 s (22 atoms, 48 k-points, light settings) to 74 s (44 atoms, 90 k-points) on 16 vCPUs, summing to 6.3 min.", "r²SCAN relaxation (22 atoms, 4×4×4 k-mesh, spin-polarised, 6 steps): 29 s on 16 vCPUs (Intel Xeon).", "r²SCAN single point with band energies, 3 runs (22 atoms, spin-polarised): from 17 s (48 k-points, bands at 15 k-points) to 56 s (180 k-points, bands at 97 k-points) on 16 vCPUs (Intel Xeon), summing to 1.9 min.", "r²SCAN+SOC single point with band energies, 2 runs (22 atoms, 48 k-points): 57 s (bands at 15 k-points) and 63 s (with a search for the band edges over many further k-points) on 16 vCPUs (Intel Xeon).", "Together these used 3.1 vCPU-hours."]}}